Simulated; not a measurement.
{"formula": "Y2Ru2Si2C", "space_group": "C2/m", "property": "surface energy and work function", "of": {"face": "(2 0 -1)", "termination": "YSi, with Ru at 1.04 Å beneath it as cut"}, "method": {"name": "r²SCAN on a slab", "program": "dft", "known_error": "In our r²SCAN tests, work functions were 0.2 eV too low on average and up to 0.7 (37 faces of 16 crystals), and five elements' mean surface energies within 21% of measurement; compounds' are untested."}, "notes": ["The surface stress is rough: in our test on one face of a metal, it went from 0.8 to 1.9 N/m with the mesh and the thickness.", "The cut breaks 18.2 Y–Si (3.05 Å) and 9.1 Y–Ru (3.21 Å) bonds per nm², for the two new faces together.", "The slab is bare and stoichiometric. A learned potential (PET-OMat) chose its cut and starting positions, from which r²SCAN relaxed it. A reconstruction may have been missed, and no other thickness was tried."], "values": {"surface_energy_J_per_m2": 1.33, "work_function_eV": 3.14, "tensile_surface_stress_averaged_over_directions_N_per_m": 1.3, "outer_atoms_move_out_from_slab_middle_A": {"Y": -0.08, "Si": -0.01}}, "structure": {"cell": {"a": 10.899, "b": 4.033, "c": 6.868, "beta": 128.9}, "sites": [["Y", "4i", 0.4371, 0, 0.1711], ["Ru", "4i", 0.2048, 0, 0.3085], ["Si", "4i", 0.1545, 0, 0.6058], ["C", "2a", 0, 0, 0]], "relaxed_in": "r²SCAN", "starting_structure": "a calculated one, made by putting other elements into a structure from the Materials Project or the Crystallography Open Database and relaxing it with the learned potential PET-OMat", "slab": {"atoms": 21, "thickness_A": 16.0, "surface_cell": {"a": 4.03, "b": 5.82, "gamma": 69.7}}}, "ground_state": {"method": "r²SCAN", "program": "dft", "energy_above_hull_meV_per_atom": 0, "magnetic_order": "none"}, "run_times": {"this_property": ["The learned potential PET-OMat, first guess at the structure, which DFT may not use (7 atoms): 11 s on 4 vCPUs (AMD EPYC).", "The learned potential PET-OMat, screening and relaxations of candidate slabs, 3 runs (at most 112 atoms): from 33 s (1 face) to 3.8 min (14 faces) on 16 vCPUs, summing to 5.0 min.", "r²SCAN relaxation in a fixed cell, 5 runs (cell with vacuum): from 55 s (21 atoms, 81 k-points, 6 steps) to 1.8 min (56 atoms, 27 k-points, 6 steps) on 16 vCPUs (Intel Xeon), summing to 6.5 min.", "r²SCAN single point, 10 runs: from 50 s (21 atoms, 196 k-points, cell with vacuum) to 2.5 min (56 atoms, 56 k-points, cell with vacuum) on 16 vCPUs (Intel Xeon), summing to 12 min.", "Together these used 6.2 vCPU-hours.", "These runs were for 5 cuts of its faces together."]}}